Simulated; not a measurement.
{"formula": "NbCrB4", "space_group": "Immm", "property": "plasma frequency and Fermi velocity", "method": {"name": "r²SCAN", "program": "The DFT code and BoltzTraP2 26.3.1", "known_error": "In our tests on 28 metals, its plasma frequencies missed the measured ones by 13% in the median and were mostly too high, most of all in the magnets Fe and FeSn, at 1.7 and 2.6 times the measured."}, "notes": ["BoltzTraP2 interpolated the bands from 1411 irreducible k-points. The sums over the Fermi surface are at 300 K, without spin–orbit coupling, averaged over magnetic domains. The plasma frequency is Drude's, unscreened. All electrons are taken to have one mean free path λ, which isn't calculated. Correlations that make electrons heavier are left out.", "These are the figures of the magnetic order that is given, and can change much with that order.", "The remaining notes are on the crystal's structure and ground state.", "r²SCAN puts the magnetic metals Cr, Fe and Co too low in energy beside many of their compounds, so one that has been made can seem unstable, most of all where that element is among its competing phases.", "r²SCAN can give a metal moments that are too large, or that the real one lacks, and can choose the wrong order."], "caution": "The crystal's structure or ground state is in some doubt; see the notes after the results.", "values": {"plasma_frequency_eV": 3.15, "rms_fermi_velocity_1e5_m_per_s": 3.56, "resistivity_times_mean_free_path_1e-16_ohm_m2": 19.4, "lowest_plasma_frequency_eV": 2.94, "highest_plasma_frequency_eV": 3.48, "resistivity_times_mean_free_path_along_best_axis_1e-16_ohm_m2": 16.3, "resistivity_times_mean_free_path_along_worst_axis_1e-16_ohm_m2": 22.2}, "structure": {"cell": {"a": 3.041, "b": 5.27, "c": 6.533}, "sites": [["Nb", "2a", 0, 0, 0], ["Cr", "2c", 0.5, 0.5, 0], ["B", "8l", 0, 0.3326, 0.2474]], "relaxed_in": "r²SCAN", "starting_structure": "a calculated one from the Open Quantum Materials Database"}, "ground_state": {"method": "r²SCAN", "program": "dft", "energy_above_hull_meV_per_atom": 48, "magnetic_order": "antiferromagnetic"}, "notes_on_the_results": {"notes": ["The plasma frequency is 3.48 eV along c, 3.01 along a and 2.94 along b, with a root mean square of 3.15. On their own k-mesh, these sums have 0.26 states per eV and atom at the Fermi level.", "The resistivity times λ is 16.3 × 10⁻¹⁶ Ω m² along c, 20.8 along b and 22.2 along a, with a harmonic mean of 19.4.", "The remaining notes are on the crystal's structure and ground state.", "In its magnetic order, a distortion strains the crystal by up to 0.2%, which is averaged out in the structure that is given."]}, "run_times": {"this_property": ["r²SCAN single point with band energies, 6 runs (12 atoms, 960 k-points, spin-polarised): from 14 s (bands at 320 k-points) to 42 s (bands at 706 k-points) on 16 vCPUs, summing to 3.2 min.", "BoltzTraP2, band interpolation and Boltzmann transport, 3 runs (12 atoms, 10 bands): from 4 s (209 irreducible k-points) to 12 s (1,411 irreducible k-points) on 4 vCPUs (AMD EPYC), summing to 25 s.", "Together these used 53 vCPU-minutes."]}}